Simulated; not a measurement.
{"material": "amorphous SiO₂/largely crystalline HfO₂ with an oxide layer of 75% Ga and 25% Pr", "family": "dipole layers between amorphous silica and largely crystalline hafnia", "design": {"dopant": "Ga", "codopant": "Pr", "share": 25}, "added_cations_1e14_per_cm2": {"Ga": 5.44, "Pr": 1.81}, "method": "Learned potentials made this structure. NEP89 quenched the two films, and PET-MAD relaxed them, and then, with every mass set to 25 u, melted the middle of the stack at 5000 K, held it at 3200 K for 4.5 ps, cooled it to 1400 K in 9 ps and then to 100 K, and relaxed it. r²SCAN in our DFT code at 500 eV (PAW, Γ point, dipole correction) then relaxed it for up to 12 steps, towards 0.12 eV/Å. Atoms tagged 0 stayed where the potentials put them, and those tagged 2 moved as one body. The undoped stacks' and crystalline oxides' values were calculated beforehand in our DFT code, with the same PAW files. A threshold shift is the vacuum step of a blank, which is the same stack with a layer of HfO₂, less this stack's. The learned potential is poor for open 4f shells, so it melted La in place of Pr, and only the DFT relaxation tells the two apart. There Pr is trivalent, with its 4f electrons held in the core, so their levels are left out of the gap.", "check_against_measurements": "This method missed its check: for six elements, differences between mean shifts were 0.32 V off, where 0.25 was allowed and predicting no change gives 0.44. That supports a large change's direction, and not its size. The other quantities are unchecked. No measured shift was compared for Ga. No measured shift was compared for Pr.", "limits": "There is no silicon channel, gate metal or fixed charge, and the layer was put at the interface by hand. The potentials have no explicit long-range electrostatics. PET-MAD's energies favour large dipoles more than r²SCAN's do, so it probably exaggerates differences between layers. The slab's free faces can set its gap. The melt's height is fixed by an assumed volume for each oxide, which the added thickness mostly repeats.", "note": "This is one small glass. Its step scatters from glass to glass by 0.6 to 1.2 V, depending on the layer, so only the mean of many is a prediction. A state's shares are as our DFT code divides it among the atoms, and another division would give other shares.", "caution": "Some of these results are doubtful; see the notes after them.", "zero_of_the_shifts": "The blank only adds HfO₂ to HfO₂, which should shift nothing, yet its vacuum step lies 0.26 ± 0.05 V from that of the stack with no layer, for an unknown cause. So the zero of these shifts is unsure by about that much, and those from the blank were mostly more negative than the measured ones. This layer's mean shift is negative from the blank and positive from the stack with no layer, so the calculation doesn't show which way it moves a threshold.", "threshold_shift_of_all_cells_V": {"mean": -0.034, "standard_error": 0.068, "cells": 127, "mean_from_the_stack_with_no_layer": 0.227}, "r2SCAN": {"vacuum_step_hafnia_less_silica_eV": -1.829, "slab_gap_eV": 3.798, "highest_filled_state_shares": {"O": 0.93, "Si": 0.01, "Hf": 0.0, "Pr": 0.03, "Ga": 0.03}, "lowest_empty_state_shares": {"O": 0.4, "Si": 0.0, "Hf": 0.6, "Pr": 0.0, "Ga": 0.0}, "threshold_shift_V": 0.459, "largest_force_left_eV_per_angstrom": 0.118, "dopants": {"Ga": {"effective_coordination_number": 3.84, "oxygen_bond_angstrom": 1.855, "share_of_its_oxygens_on_Si": 0.45, "share_of_its_oxygens_on_Hf": 0.55}, "Pr": {"effective_coordination_number": 6.12, "oxygen_bond_angstrom": 2.401, "share_of_its_oxygens_on_Si": 0.43, "share_of_its_oxygens_on_Hf": 0.64}}, "Si_O_Si_bridges": 41, "oxygens_on_one_Si": 14, "O_O_bonds": 0}, "structure_from_the_learned_potentials": {"cell_angstrom": [10.5, 10.5, 29.0], "elements": "O O Si O O O O Si Si O O Si O O O Si O O Si Si Si O O Si O O O Si O O Si Si O O O O O Si Si O O O Si Si O O Si O O Si O O O O O O O O O Si O Si Si O O O O Si Si O O Si Hf O O O Hf Hf O O O Hf O Hf O Hf Hf O O Hf Hf O O O O Hf O O O O Hf Hf O Hf Hf O O O O O O O O O Hf Hf Hf Hf O O O O O Hf O O Hf O O O O Hf O O O Hf Hf O O O Hf O O O Pr O O Ga O Ga Pr O O Ga Ga O O O O Ga O O Ga O", "tags": "10001011101011000110110111110011001110110101000100010101111001010000100011221212111121222222212221121212211211221112122212211111111212221122122111111111111111111111", "positions_angstrom": [[0.487, 3.072, 12.383], [0.514, 7.755, 8.166], [7.578, 5.099, 6.204], [5.448, 2.96, 7.558], [9.634, 7.51, 14.325], [6.96, 9.418, 5.987], [1.012, 8.298, 11.666], [9.484, 3.49, 12.794], [2.777, 0.488, 9.742], [1.35, 4.02, 5.62], [4.643, 0.336, 14.237], [0.034, 3.964, 6.604], [1.729, 1.562, 10.528], [2.206, 6.402, 13.018], [3.249, 5.728, 5.85], [6.077, 6.374, 8.458], [7.47, 6.648, 5.63], [9.614, 6.087, 9.642], [1.929, 2.501, 11.88], [3.808, 7.034, 6.614], [4.378, 4.405, 11.363], [7.625, 0.872, 10.815], [5.039, 7.69, 5.785], [8.243, 0.625, 12.304], [1.675, 6.241, 10.057], [9.451, 10.089, 12.227], [3.657, 8.375, 12.97], [7.166, 7.866, 10.627], [6.71, 7.757, 7.891], [0.316, 5.029, 7.796], [7.936, 0.15, 9.394], [3.459, 1.397, 14.461], [4.504, 6.445, 7.988], [2.979, 3.756, 7.691], [7.924, 9.053, 9.796], [3.393, 10.205, 10.995], [0.001, 5.946, 12.073], [4.164, 3.02, 8.515], [1.386, 6.658, 11.668], [7.194, 0.184, 13.501], [4.05, 3.232, 5.367], [5.834, 8.393, 11.374], [5.555, 2.891, 5.952], [9.172, 5.881, 11.183], [9.461, 0.794, 8.798], [3.743, 1.508, 8.924], [9.966, 0.881, 7.268], [2.866, 3.806, 11.683], [0.534, 10.145, 6.956], [2.902, 4.169, 6.1], [2.411, 9.718, 8.695], [6.576, 6.469, 9.968], [6.595, 4.036, 5.44], [5.455, 3.63, 12.229], [0.008, 2.388, 6.992], [9.17, 10.321, 15.136], [8.275, 7.18, 11.618], [4.525, 6.037, 11.736], [0.261, 2.226, 15.966], [0.559, 6.25, 8.806], [9.084, 4.483, 6.038], [7.603, 0.184, 15.1], [1.488, 8.949, 7.61], [4.544, 4.024, 9.764], [8.576, 0.774, 6.458], [6.12, 1.372, 5.777], [6.996, 5.216, 7.739], [7.029, 0.372, 6.713], [4.958, 7.477, 12.432], [2.605, 8.134, 6.724], [6.599, 0.377, 8.337], [6.583, 7.89, 6.266], [0.545, 0.24, 15.635], [3.067, 8.905, 20.039], [6.589, 5.485, 23.625], [1.67, 0.237, 21.819], [4.45, 3.96, 19.5], [2.781, 8.984, 22.101], [8.234, 2.034, 19.854], [9.446, 3.735, 21.62], [8.649, 4.416, 11.704], [2.405, 7.508, 14.764], [3.087, 7.232, 17.985], [1.81, 5.611, 17.671], [4.146, 1.987, 23.589], [1.75, 8.827, 18.305], [0.194, 0.233, 23.206], [4.2, 0.237, 21.625], [9.395, 1.986, 23.58], [2.784, 1.986, 22.11], [8.03, 5.484, 22.097], [9.393, 5.489, 23.576], [6.59, 8.98, 23.625], [3.506, 1.963, 19.851], [1.337, 1.985, 23.633], [5.445, 0.231, 23.21], [4.197, 3.734, 21.626], [1.046, 8.214, 16.293], [3.092, 10.404, 18.057], [6.916, 3.732, 21.818], [4.309, 7.088, 19.558], [5.444, 7.232, 23.203], [6.705, 9.519, 15.878], [5.444, 3.733, 23.211], [8.032, 1.984, 22.102], [8.676, 7.755, 17.53], [2.956, 5.45, 19.963], [1.667, 3.735, 21.819], [5.562, 5.601, 19.539], [5.526, 8.627, 19.044], [9.444, 7.233, 21.614], [6.917, 0.233, 21.815], [3.372, 4.109, 17.661], [0.008, 5.52, 16.432], [7.284, 2.026, 17.872], [0.192, 3.734, 23.208], [7.135, 9.215, 17.99], [2.78, 5.486, 22.103], [1.336, 5.487, 23.627], [9.448, 0.238, 21.618], [0.558, 10.473, 17.612], [4.195, 7.232, 21.619], [6.589, 1.981, 23.629], [4.379, 0.034, 19.489], [5.809, 3.107, 18.402], [0.28, 9.082, 19.734], [9.715, 0.261, 19.468], [0.673, 6.931, 18.679], [8.78, 3.444, 17.57], [2.653, 5.695, 15.725], [5.761, 4.824, 15.609], [0.192, 7.234, 23.2], [8.167, 8.991, 19.876], [1.663, 7.235, 21.808], [4.147, 8.982, 23.575], [8.03, 8.983, 22.095], [9.629, 3.64, 19.466], [6.018, 0.455, 18.416], [6.914, 7.234, 21.808], [1.338, 8.981, 23.625], [9.444, 7.343, 19.483], [9.396, 8.985, 23.57], [4.145, 5.487, 23.58], [0.321, 1.873, 19.616], [6.486, 3.398, 14.146], [3.813, 8.411, 15.664], [8.458, 0.236, 17.887], [4.064, 4.475, 15.906], [7.243, 1.619, 15.803], [9.829, 3.82, 16.014], [1.989, 2.041, 17.905], [8.744, 5.482, 19.89], [4.004, 2.866, 14.895], [9.856, 7.265, 16.093], [5.17, 9.09, 14.692], [9.156, 4.057, 14.295], [0.822, 4.105, 18.552], [1.309, 9.472, 13.92], [8.619, 2.111, 12.831], [10.172, 8.694, 13.103], [2.539, 1.508, 13.055], [5.796, 7.557, 13.809], [2.385, 9.539, 12.313], [2.454, 0.886, 15.62]]}, "structure_after_r2SCAN": {"cell_angstrom": [10.5, 10.5, 29.0], "elements": "O O Si O O O O Si Si O O Si O O O Si O O Si Si Si O O Si O O O Si O O Si Si O O O O O Si Si O O O Si Si O O Si O O Si O O O O O O O O O Si O Si Si O O O O Si Si O O Si Hf O O O Hf Hf O O O Hf O Hf O Hf Hf O O Hf Hf O O O O Hf O O O O Hf Hf O Hf Hf O O O O O O O O O Hf Hf Hf Hf O O O O O Hf O O Hf O O O O Hf O O O Hf Hf O O O Hf O O O Pr O O Ga O Ga Pr O O Ga Ga O O O O Ga O O Ga O", "tags": "10001011101011000110110111110011001110110101000100010101111001010000100011221212111121222222212221121212211211221112122212211111111212221122122111111111111111111111", "positions_angstrom": [[0.599, 3.072, 12.31], [0.514, 7.755, 8.166], [7.578, 5.099, 6.204], [5.448, 2.96, 7.558], [9.738, 7.443, 14.152], [6.96, 9.418, 5.987], [1.095, 8.197, 11.577], [9.589, 3.454, 12.676], [2.807, 0.466, 9.731], [1.35, 4.02, 5.62], [4.818, 0.202, 14.002], [0.034, 3.964, 6.604], [1.752, 1.506, 10.519], [2.288, 6.253, 12.895], [3.249, 5.728, 5.85], [6.077, 6.374, 8.458], [7.47, 6.648, 5.63], [9.616, 6.105, 9.622], [2.033, 2.472, 11.83], [3.808, 7.034, 6.614], [4.488, 4.342, 11.312], [7.646, 0.849, 10.762], [5.039, 7.69, 5.785], [8.386, 0.567, 12.17], [1.71, 6.162, 9.994], [9.613, 10.06, 12.035], [3.749, 8.228, 12.849], [7.245, 7.85, 10.569], [6.71, 7.757, 7.891], [0.316, 5.029, 7.796], [7.955, 0.132, 9.35], [3.699, 1.307, 14.301], [4.504, 6.445, 7.988], [2.979, 3.756, 7.691], [7.996, 9.033, 9.734], [3.482, 10.186, 10.953], [0.043, 5.861, 12.013], [4.164, 3.02, 8.515], [1.431, 6.557, 11.595], [7.374, 0.06, 13.357], [4.05, 3.232, 5.367], [5.893, 8.38, 11.277], [5.555, 2.891, 5.952], [9.192, 5.857, 11.156], [9.461, 0.794, 8.798], [3.743, 1.508, 8.924], [9.966, 0.881, 7.268], [2.967, 3.762, 11.595], [0.534, 10.145, 6.956], [2.902, 4.169, 6.1], [2.411, 9.718, 8.695], [6.653, 6.441, 9.943], [6.595, 4.036, 5.44], [5.566, 3.536, 12.132], [0.008, 2.388, 6.992], [9.418, 10.193, 14.9], [8.329, 7.174, 11.599], [4.649, 5.962, 11.663], [0.505, 2.136, 15.754], [0.559, 6.25, 8.806], [9.084, 4.483, 6.038], [7.848, 0.033, 14.924], [1.488, 8.949, 7.61], [4.62, 4.037, 9.706], [8.576, 0.774, 6.458], [6.12, 1.372, 5.777], [6.996, 5.216, 7.739], [7.029, 0.372, 6.713], [5.082, 7.399, 12.322], [2.605, 8.134, 6.724], [6.599, 0.377, 8.337], [6.583, 7.89, 6.266], [0.784, 0.204, 15.403], [3.412, 8.667, 19.781], [6.976, 5.248, 23.366], [2.058, 0.0, 21.56], [4.771, 3.739, 19.245], [3.168, 8.747, 21.842], [8.57, 1.807, 19.612], [9.834, 3.499, 21.362], [8.687, 4.364, 11.628], [2.664, 7.325, 14.617], [3.417, 6.994, 17.74], [2.1, 5.405, 17.418], [4.534, 1.75, 23.33], [2.098, 8.614, 18.032], [0.582, -0.003, 22.947], [4.588, 0.001, 21.366], [9.783, 1.75, 23.322], [3.171, 1.75, 21.851], [8.418, 5.248, 21.838], [9.781, 5.253, 23.318], [6.978, 8.743, 23.367], [3.815, 1.737, 19.615], [1.725, 1.748, 23.374], [5.833, -0.006, 22.951], [4.585, 3.497, 21.367], [1.318, 7.89, 16.116], [3.422, 10.19, 17.818], [7.304, 3.496, 21.559], [4.656, 6.858, 19.292], [5.832, 6.995, 22.944], [6.953, 9.37, 15.693], [5.832, 3.496, 22.952], [8.42, 1.747, 21.844], [8.975, 7.529, 17.32], [3.303, 5.223, 19.724], [2.055, 3.498, 21.561], [5.896, 5.357, 19.267], [5.854, 8.398, 18.784], [9.832, 6.997, 21.355], [7.304, -0.004, 21.557], [3.655, 3.895, 17.438], [0.289, 5.35, 16.194], [7.591, 1.816, 17.673], [0.58, 3.498, 22.95], [7.466, 8.991, 17.768], [3.168, 5.25, 21.844], [1.724, 5.25, 23.368], [9.836, 0.002, 21.359], [0.884, 10.286, 17.347], [4.582, 6.995, 21.36], [6.977, 1.744, 23.37], [4.704, -0.194, 19.238], [6.055, 2.85, 18.092], [0.627, 8.865, 19.45], [10.055, 0.029, 19.192], [1.024, 6.691, 18.506], [9.035, 3.28, 17.379], [2.986, 5.514, 15.497], [6.092, 4.743, 15.461], [0.58, 6.997, 22.942], [8.522, 8.783, 19.635], [2.051, 6.998, 21.55], [4.535, 8.746, 23.317], [8.418, 8.747, 21.836], [9.962, 3.419, 19.223], [6.377, 0.23, 18.25], [7.302, 6.997, 21.549], [1.726, 8.745, 23.367], [9.787, 7.11, 19.235], [9.784, 8.748, 23.312], [4.533, 5.25, 23.322], [0.644, 1.653, 19.361], [6.71, 3.237, 13.988], [3.995, 8.349, 15.529], [8.783, 0.021, 17.614], [4.41, 4.324, 15.74], [7.496, 1.47, 15.613], [10.046, 3.694, 15.833], [2.311, 1.839, 17.693], [9.082, 5.255, 19.663], [4.371, 2.71, 14.756], [10.094, 7.066, 15.854], [5.361, 9.012, 14.567], [9.247, 3.981, 14.185], [1.116, 3.885, 18.271], [1.45, 9.43, 13.781], [8.769, 2.044, 12.718], [10.277, 8.689, 13.004], [2.669, 1.523, 13.008], [5.939, 7.473, 13.683], [2.494, 9.389, 12.188], [2.72, 0.807, 15.489]]}, "notes_on_the_results": {"known_limit": "Where our DFT code holds a lanthanide's 4f shell in the core, it uses pslibrary's PAW files with an added f projector. That projector was set by agreement with VASP, so a repeat in VASP isn't wholly independent. "}, "run_times": ["melt and quench of 2 cells with the learned potential PET-MAD, 64 runs (164 atoms): 2,189 to 5,315 s each on 4 vCPUs (AMD EPYC, Intel Xeon).", "r²SCAN relaxation in our DFT code, 127 runs (164 atoms): 112 to 1,288 s each on 16 vCPUs (AMD EPYC, Intel Xeon).", "HSE06 single point in our DFT code, 4 runs (164 atoms): 423 to 804 s each on 16 vCPUs (AMD EPYC, Intel Xeon).", "r²SCAN relaxation in our DFT code (164 atoms): 599 s on 16 vCPUs (AMD EPYC)."]}